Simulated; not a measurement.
{"formula": "GdAl2", "space_group": "Fd-3m", "property": "relaxed structure and ground state", "method": {"name": "rev-vdW-DF2", "program": "VASP 6.6.1", "in_general": "The crystal is relaxed with density functional theory in VASP, a plane-wave PAW code, using rev-vdW-DF2, a nonlocal van der Waals functional, with spin. DFT starts from a learned potential's guess (PET-MAD or PET-OMat) where that lies near the starting structure, and from the starting structure too where the guess goes far. A few collinear magnetic orders are tried wherever a moment survives, and the relaxation keeps the starting symmetry unless such an order lowers it. All this is at 0 K, for perfectly ordered crystals, without zero-point energy, spin–orbit coupling or a Hubbard U. VASP gives the energies, forces and stresses, and our own optimiser moves the atoms and the cell, with the stress corrected for the finite cutoff."}, "structure": {"origin_choice": 2, "cell": {"a": 7.877}, "sites": [["Gd", "8a", 0.125, 0.125, 0.125], ["Al", "16d", 0.5, 0.5, 0.5]], "relaxed_in": "rev-vdW-DF2", "starting_structure": "a calculated one from the Materials Project", "before_relaxation": {"space_group": "Fd-3m", "origin_choice": 2, "cell": {"a": 7.884}, "sites": [["Gd", "8a", 0.125, 0.125, 0.125], ["Al", "16d", 0.5, 0.5, 0.5]]}}, "values": {"volume_Å3_per_atom": 20.36, "density_g_per_cm3": 5.74, "formation_energy_eV_per_atom": -0.545, "band_gap_eV": 0.0, "magnetic_order": "ferromagnetic", "net_spin_moment_μB_per_formula_unit": 7.36, "largest_atomic_spin_moment_μB": 7.14}, "notes_on_the_results": {"notes": ["Relaxed GdAl₂: space group Fd-3m, 6 atoms in the primitive cell, 20.36 Å³ per atom, 5.74 g/cm³", "Neighbours: Gd has 12 Al at 3.27 Å and 4 Gd at 3.41 Å. Al has 6 Al at 2.78 Å and 6 Gd at 3.27 Å [icosahedron].", "Formation energy: −0.545 eV per atom, from hcp Gd (space group P6_3/mmc, antiferromagnetic in rev-vdW-DF2, unlike the real metal) and fcc Al (space group Fm-3m).", "Magnetism: ferromagnetic, with a net moment of 7.36 μB per formula unit (μ₀M = 1.403 T). The moments within atomic spheres, whose radii are about 0.4 of each atom's shortest bond and so grow with it, are Gd 7.14 μB.", "This is the lowest state found from six collinear starts. On the structure relaxed from parallel spins, rougher runs with fewer k-points give the states these energies in meV per Gd, by the share of Gd–Gd pairs that are opposed: parallel, 0; 1/4 at 3.41 Å and 3/4 at 6.53 Å, +15.9; 1/4 at 3.41 Å and 7/12 at 6.53 Å, +17.9; half at 3.41 Å and half at 6.53 Å, +25; all at 3.41 Å and all at 6.53 Å, +29. With each relaxed and with the full k-points, the best other state lies 17.0 meV per Gd higher. The list leaves out further states, from +37 up.", "Band gap (rev-vdW-DF2): none, so it is a metal. The density of states at the Fermi level, averaged over about 0.1 eV, is 0.59 per eV per atom. Its spin polarisation is 39%, in favour of the minority spin."]}, "run_times": {"this_calculation": ["VASP, rev-vdW-DF2 single point, 10 runs (spin-polarised): from 33 s (6 atoms, 6×6×6 k-mesh, light settings) to 3.2 min (12 atoms, 256 k-points) on 16 vCPUs, summing to 16 min.", "VASP, rev-vdW-DF2 single point (24 atoms, 64 k-points, spin-polarised, light settings): 9.2 min on 32 vCPUs (Intel Xeon).", "The learned potential PET-OMat, finite-difference Hessian to precondition DFT's relaxation, 2 runs: 8 s (6 atoms) and 9 s (12 atoms) on 4 vCPUs (Intel Xeon).", "VASP, rev-vdW-DF2 relaxation, 2 runs (spin-polarised): 2.9 min (6 atoms, 6×6×6 k-mesh, 5 steps) and 16 min (12 atoms, 256 k-points, 3 steps) on 16 vCPUs.", "VASP, rev-vdW-DF2 single point with band energies (6 atoms, 8×8×8 k-mesh, bands at 45 k-points, spin-polarised): 71 s on 16 vCPUs (AMD EPYC).", "Together these used 14 vCPU-hours."]}}